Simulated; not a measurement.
{"material": "amorphous SiO₂/largely crystalline HfO₂ with an oxide layer of 75% La and 25% Mg", "family": "dipole layers between amorphous silica and largely crystalline hafnia", "design": {"dopant": "La", "codopant": "Mg", "share": 25}, "added_cations_1e14_per_cm2": {"La": 5.44, "Mg": 1.81}, "method": "Learned potentials made this structure. NEP89 quenched the two films, and PET-MAD relaxed them, and then, with every mass set to 25 u, melted the middle of the stack at 5000 K, held it at 3200 K for 4.5 ps, cooled it to 1400 K in 9 ps and then to 100 K, and relaxed it. r²SCAN at 500 eV (PAW, Γ point, dipole correction) then relaxed it for up to 12 steps, towards 0.12 eV/Å. Atoms tagged 0 stayed where the potentials put them, and those tagged 2 moved as one body. The undoped stacks' and crystalline oxides' values were calculated beforehand in the DFT code, with the same PAW files. A threshold shift is the vacuum step of a blank, which is the same stack with a layer of HfO₂, less this stack's.", "check_against_measurements": "This method missed its check: for six elements, differences between mean shifts were 0.32 V off, where 0.25 was allowed and predicting no change gives 0.44. That supports a large change's direction, and not its size. The other quantities are unchecked.", "limits": "There is no silicon channel, gate metal or fixed charge, and the layer was put at the interface by hand. The potentials have no explicit long-range electrostatics. PET-MAD's energies favour large dipoles more than r²SCAN's do, so it probably exaggerates differences between layers. The slab's free faces can set its gap. The melt's height is fixed by an assumed volume for each oxide, which the added thickness mostly repeats.", "note": "This is one small glass. Its step scatters from glass to glass by 0.6 to 1.2 V, depending on the layer, so only the mean of many is a prediction. A state's shares are as the DFT code divides it among the atoms, and another division would give other shares.", "zero_of_the_shifts": "The blank only adds HfO₂ to HfO₂, which should shift nothing, yet its vacuum step lies 0.26 ± 0.05 V from that of the stack with no layer, for an unknown cause. So the zero of these shifts is unsure by about that much, and those from the blank were mostly more negative than the measured ones.", "threshold_shift_of_all_cells_V": {"mean": -0.544, "standard_error": 0.069, "cells": 126, "mean_from_the_stack_with_no_layer": -0.279}, "r2SCAN": {"vacuum_step_hafnia_less_silica_eV": -0.849, "slab_gap_eV": 4.458, "highest_filled_state_shares": {"O": 0.95, "Si": 0.0, "Hf": 0.04, "La": 0.0, "Mg": 0.0}, "lowest_empty_state_shares": {"O": 0.29, "Si": 0.01, "Hf": 0.04, "La": 0.62, "Mg": 0.04}, "threshold_shift_V": -0.546, "largest_force_left_eV_per_angstrom": 0.06, "dopants": {"La": {"effective_coordination_number": 4.7, "oxygen_bond_angstrom": 2.402, "share_of_its_oxygens_on_Si": 0.43, "share_of_its_oxygens_on_Hf": 0.48}, "Mg": {"effective_coordination_number": 3.98, "oxygen_bond_angstrom": 1.939, "share_of_its_oxygens_on_Si": 0.38, "share_of_its_oxygens_on_Hf": 0.38}}, "Si_O_Si_bridges": 43, "oxygens_on_one_Si": 10, "O_O_bonds": 0}, "structure_from_the_learned_potentials": {"cell_angstrom": [10.5, 10.5, 29.0], "elements": "O O Si O Si O O O O O Si Si O O O O O O O Si O O Si O O O O O Si O O O O Si O Si O Si O O Si O O O Si O O O Si O Si Si Si Si Si O O O O O O O O O Si Si Si Si O Si O Si O O O Hf O O O O O O O Hf Hf O O O O O Hf Hf O O O O O O Hf Hf O O Hf O Hf O O Hf Hf O Hf Hf O O Hf O Hf O O Hf O O O O O O Hf O Hf O O Hf O O O Hf O Hf Hf O O Hf Hf O La O Mg O La O O O O O O O La La Mg La O O La", "tags": "1110110010000111110001001100101010111010100110110100000000110000011111112122121211122221112122111121111112211221122212222121222211221112112221121111111111111111111", "positions_angstrom": [[3.103, 0.79, 12.722], [10.217, 4.8, 9.63], [2.382, 0.456, 9.542], [2.556, 7.418, 8.81], [0.593, 2.0, 11.334], [8.38, 5.496, 14.084], [2.048, 0.667, 7.983], [3.734, 3.728, 6.049], [1.518, 9.612, 9.938], [0.396, 8.59, 7.765], [4.088, 7.032, 8.46], [5.14, 9.681, 6.931], [4.251, 5.845, 7.372], [2.114, 0.27, 17.977], [5.348, 10.188, 12.298], [7.172, 3.535, 12.691], [0.189, 7.453, 10.088], [0.77, 5.774, 11.872], [7.866, 5.01, 7.66], [4.957, 4.532, 6.734], [5.914, 10.472, 8.132], [8.351, 10.467, 9.229], [1.022, 4.642, 8.623], [4.654, 8.32, 7.67], [7.352, 1.58, 10.925], [6.54, 8.923, 10.37], [7.579, 8.41, 7.961], [7.849, 2.363, 8.4], [7.58, 4.1, 14.162], [9.134, 9.117, 5.889], [0.377, 0.968, 12.533], [1.551, 3.405, 7.711], [6.84, 3.996, 10.114], [1.189, 8.236, 9.114], [7.338, 8.744, 13.098], [10.069, 6.058, 10.699], [2.875, 7.896, 11.712], [7.139, 3.821, 8.48], [3.421, 5.356, 11.951], [9.204, 5.132, 5.517], [1.999, 4.767, 11.393], [6.347, 9.361, 5.855], [3.873, 10.435, 6.258], [2.19, 4.791, 9.764], [6.199, 8.84, 11.975], [7.524, 7.031, 5.774], [5.354, 7.426, 12.247], [1.764, 1.716, 10.265], [2.306, 0.413, 6.399], [3.872, 0.326, 10.167], [7.704, 5.474, 6.112], [7.001, 9.549, 8.955], [0.225, 5.644, 5.905], [2.143, 3.384, 6.169], [7.676, 8.526, 6.336], [5.615, 3.677, 7.951], [6.231, 4.824, 5.705], [2.024, 1.841, 5.666], [4.647, 6.661, 9.92], [9.797, 2.066, 10.322], [0.423, 7.21, 5.449], [0.58, 5.734, 7.499], [1.295, 9.807, 5.734], [1.266, 4.502, 5.34], [0.193, 8.676, 6.174], [4.047, 6.848, 11.451], [6.549, 2.927, 11.336], [8.404, 1.507, 9.702], [8.664, 6.291, 11.304], [8.998, 2.128, 16.036], [5.037, 2.319, 11.587], [4.334, 0.821, 11.7], [9.177, 6.979, 21.825], [5.646, 0.134, 17.868], [7.427, 9.731, 23.598], [5.68, 8.442, 23.219], [3.95, 0.332, 19.919], [2.181, 4.459, 21.635], [3.937, 8.303, 19.774], [3.931, 2.049, 23.657], [2.186, 8.091, 17.97], [9.202, 5.602, 17.944], [2.114, 4.024, 14.857], [9.183, 3.2, 23.223], [0.428, 0.615, 22.124], [5.685, 4.45, 21.638], [0.433, 2.049, 23.652], [7.747, 1.103, 16.134], [9.209, 0.321, 18.164], [7.509, 7.823, 16.164], [9.178, 8.443, 23.217], [9.26, 9.429, 19.576], [3.924, 9.733, 23.593], [7.428, 7.291, 23.645], [3.91, 3.063, 19.656], [5.496, 5.456, 17.86], [3.951, 5.585, 19.973], [7.518, 8.32, 19.646], [7.429, 5.86, 22.119], [7.299, 1.494, 18.218], [7.32, 0.348, 19.955], [0.285, 3.06, 19.585], [5.685, 9.433, 19.551], [5.641, 2.739, 17.9], [2.204, 9.459, 19.546], [3.926, 7.293, 23.645], [3.929, 4.488, 23.59], [2.168, 4.171, 19.49], [0.461, 1.535, 18.246], [0.424, 9.734, 23.589], [3.927, 5.862, 22.119], [7.561, 6.979, 18.098], [7.393, 5.604, 19.865], [7.433, 2.047, 23.66], [3.929, 0.615, 22.131], [0.43, 4.49, 23.586], [3.951, 6.883, 18.279], [5.683, 9.701, 21.64], [2.18, 6.981, 21.821], [5.683, 3.197, 23.225], [2.182, 1.729, 21.836], [0.48, 8.291, 19.794], [5.678, 6.975, 21.828], [0.493, 0.353, 19.989], [2.176, 9.705, 21.635], [9.181, 4.454, 21.635], [2.182, 3.201, 23.221], [5.682, 1.726, 21.843], [3.861, 1.573, 18.144], [9.014, 2.83, 17.56], [9.18, 1.729, 21.839], [7.43, 0.612, 22.132], [0.438, 5.56, 19.938], [4.017, 7.441, 16.124], [7.46, 3.047, 19.614], [2.178, 8.445, 23.214], [9.36, 8.125, 17.923], [5.662, 4.198, 19.467], [0.428, 5.864, 22.113], [7.433, 4.487, 23.593], [9.173, 9.704, 21.638], [9.104, 4.252, 19.454], [0.497, 6.825, 18.278], [0.429, 7.294, 23.641], [9.646, 8.972, 15.625], [10.476, 1.42, 16.048], [2.22, 8.155, 15.993], [8.868, 3.187, 14.809], [1.2, 9.124, 12.548], [3.822, 1.791, 16.086], [10.08, 7.761, 13.719], [1.475, 9.554, 14.87], [5.7, 8.023, 18.017], [1.296, 3.386, 11.978], [6.279, 4.085, 15.074], [2.273, 5.532, 17.985], [5.695, 8.981, 15.814], [1.992, 1.62, 14.586], [8.333, 7.097, 12.988], [4.256, 4.136, 15.95], [2.132, 2.791, 17.922], [0.582, 7.011, 16.162], [0.252, 5.409, 14.508]]}, "structure_after_r2SCAN": {"cell_angstrom": [10.5, 10.5, 29.0], "elements": "O O Si O Si O O O O O Si Si O O O O O O O Si O O Si O O O O O Si O O O O Si O Si O Si O O Si O O O Si O O O Si O Si Si Si Si Si O O O O O O O O O Si Si Si Si O Si O Si O O O Hf O O O O O O O Hf Hf O O O O O Hf Hf O O O O O O Hf Hf O O Hf O Hf O O Hf Hf O Hf Hf O O Hf O Hf O O Hf O O O O O O Hf O Hf O O Hf O O O Hf O Hf Hf O O Hf Hf O La O Mg O La O O O O O O O La La Mg La O O La", "tags": "1110110010000111110001001100101010111010100110110100000000110000011111112122121211122221112122111121111112211221122212222121222211221112112221121111111111111111111", "positions_angstrom": [[3.0, 0.851, 12.589], [10.204, 4.796, 9.608], [2.358, 0.477, 9.529], [2.556, 7.418, 8.81], [0.533, 2.045, 11.29], [8.261, 5.684, 13.924], [2.048, 0.667, 7.983], [3.734, 3.728, 6.049], [1.516, 9.624, 9.914], [0.396, 8.59, 7.765], [4.088, 7.032, 8.46], [5.14, 9.681, 6.931], [4.251, 5.845, 7.372], [2.018, 0.439, 17.684], [5.252, 10.249, 12.26], [7.118, 3.611, 12.606], [0.182, 7.46, 10.071], [0.706, 5.772, 11.844], [7.866, 5.01, 7.66], [4.957, 4.532, 6.734], [5.914, 10.472, 8.132], [8.344, 10.461, 9.263], [1.022, 4.642, 8.623], [4.654, 8.32, 7.67], [7.29, 1.595, 10.906], [6.485, 8.936, 10.354], [7.579, 8.41, 7.961], [7.849, 2.363, 8.4], [7.496, 4.281, 14.027], [9.134, 9.117, 5.889], [0.259, 1.027, 12.483], [1.551, 3.405, 7.711], [6.828, 4.021, 10.086], [1.189, 8.236, 9.114], [7.224, 8.856, 13.077], [10.031, 6.071, 10.65], [2.816, 7.9, 11.648], [7.139, 3.821, 8.48], [3.391, 5.381, 11.954], [9.204, 5.132, 5.517], [1.966, 4.791, 11.398], [6.347, 9.361, 5.855], [3.873, 10.435, 6.258], [2.177, 4.811, 9.77], [6.097, 8.908, 11.939], [7.524, 7.031, 5.774], [5.282, 7.488, 12.251], [1.692, 1.723, 10.227], [2.306, 0.413, 6.399], [3.865, 0.394, 10.096], [7.704, 5.474, 6.112], [7.001, 9.549, 8.955], [0.225, 5.644, 5.905], [2.143, 3.384, 6.169], [7.676, 8.526, 6.336], [5.615, 3.677, 7.951], [6.231, 4.824, 5.705], [2.024, 1.841, 5.666], [4.645, 6.659, 9.923], [9.74, 2.131, 10.295], [0.423, 7.21, 5.449], [0.58, 5.734, 7.499], [1.295, 9.807, 5.734], [1.266, 4.502, 5.34], [0.193, 8.676, 6.174], [3.998, 6.868, 11.43], [6.502, 2.96, 11.289], [8.368, 1.513, 9.705], [8.606, 6.338, 11.187], [8.908, 2.291, 15.808], [4.982, 2.38, 11.538], [4.271, 0.893, 11.632], [9.07, 7.14, 21.536], [5.538, 0.3, 17.571], [7.321, 9.893, 23.309], [5.573, 8.604, 22.929], [3.849, 0.505, 19.632], [2.075, 4.62, 21.346], [3.842, 8.474, 19.521], [3.824, 2.21, 23.368], [2.108, 8.253, 17.729], [9.11, 5.764, 17.67], [1.98, 4.21, 14.66], [9.077, 3.361, 22.934], [0.322, 0.776, 21.835], [5.578, 4.612, 21.349], [0.326, 2.21, 23.362], [7.655, 1.279, 15.863], [9.11, 0.474, 17.876], [7.438, 7.94, 15.921], [9.071, 8.605, 22.928], [9.152, 9.596, 19.297], [3.818, 9.894, 23.303], [7.322, 7.452, 23.356], [3.797, 3.238, 19.364], [5.39, 5.622, 17.604], [3.843, 5.75, 19.698], [7.406, 8.488, 19.374], [7.322, 6.021, 21.829], [7.177, 1.658, 17.942], [7.213, 0.511, 19.664], [0.178, 3.222, 19.326], [5.578, 9.6, 19.259], [5.543, 2.908, 17.654], [2.112, 9.635, 19.266], [3.82, 7.454, 23.355], [3.822, 4.649, 23.301], [2.05, 4.336, 19.206], [0.363, 1.699, 17.994], [0.318, 9.895, 23.3], [3.821, 6.023, 21.829], [7.456, 7.135, 17.846], [7.29, 5.763, 19.582], [7.326, 2.208, 23.37], [3.823, 0.776, 21.841], [0.324, 4.651, 23.297], [3.853, 7.044, 18.045], [5.576, 9.863, 21.351], [2.073, 7.142, 21.531], [5.577, 3.358, 22.936], [2.075, 1.89, 21.547], [0.383, 8.464, 19.532], [5.572, 7.136, 21.539], [0.394, 0.518, 19.705], [2.07, 9.866, 21.345], [9.075, 4.615, 21.346], [2.075, 3.362, 22.932], [5.576, 1.887, 21.554], [3.763, 1.755, 17.866], [8.923, 2.994, 17.317], [9.073, 1.891, 21.55], [7.324, 0.773, 21.842], [0.336, 5.722, 19.662], [3.899, 7.5, 15.841], [7.365, 3.204, 19.346], [2.071, 8.606, 22.925], [9.254, 8.29, 17.673], [5.567, 4.354, 19.193], [0.322, 6.025, 21.824], [7.327, 4.649, 23.304], [9.066, 9.866, 21.349], [9.001, 4.405, 19.177], [0.391, 7.005, 18.036], [0.323, 7.455, 23.351], [9.526, 9.198, 15.411], [10.372, 1.57, 15.804], [2.132, 8.304, 15.775], [8.816, 3.396, 14.627], [1.14, 9.223, 12.448], [3.745, 2.023, 15.827], [9.977, 7.962, 13.515], [1.397, 9.73, 14.708], [5.59, 8.174, 17.743], [1.279, 3.392, 11.942], [6.201, 4.29, 14.933], [2.175, 5.695, 17.707], [5.6, 9.02, 15.467], [1.905, 1.78, 14.445], [8.274, 7.246, 12.82], [4.124, 4.394, 15.705], [2.011, 2.956, 17.646], [0.487, 7.208, 15.941], [0.124, 5.538, 14.41]]}, "run_times": ["melt and quench of 2 cells with the learned potential PET-MAD, 64 runs (163 atoms): 2,056 to 5,463 s each on 4 vCPUs (AMD EPYC, Intel Xeon).", "r²SCAN relaxation, 126 runs (163 atoms): 130 to 1,142 s each on 16 vCPUs (AMD EPYC, Intel Xeon).", "HSE06 single point, 4 runs (163 atoms): 418 to 1,018 s each on 16 vCPUs (AMD EPYC, Intel Xeon)."]}